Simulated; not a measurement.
{"formula": "LiBiPt2O4", "space_group": "P4/nmm", "property": "relaxed structure and formation energy", "method": {"name": "r²SCAN", "program": "dft", "known_error": "On oxides and halides in our tests, it missed measured formation enthalpies by 0.07 eV per atom and volumes by 1% on average. Its competing phases and elements may have used any of our builds. Put on one zero, their energies agreed within 0.13 meV per atom in nine of ten, but about one magnetic run in fifty ended in another state."}, "notes": ["A learned potential took the relaxation's first steps, and DFT finished it. No distortion of lower symmetry was looked for, except any that an order of spins or orbitals brings, so the crystal may be unstable against one.", "The values with spin–orbit coupling rest on a further run, with no atom moved. All the others leave it out. In our tests on four compounds of Pb, formation energies lay 0.12 eV per atom below measured enthalpies on average without the coupling, and 0.03 below with it.", "The hull is built from a list of measured and predicted phases of these elements, in the same method. Most of those were relaxed by a learned potential and then loosely by DFT, which in a few left the potential's cell as it was.", "In our tests the cohesive energies of 22 transition metals missed by 0.4 eV per atom on average, and a compound carries its elements' errors in proportion.", "Without spin–orbit coupling, which lowers free atoms of Tl, Pb, Bi and Po, the cohesive energy is too high.", "The formation energy is relative to bcc Li, rhombohedral Bi, fcc Pt and O₂ molecules.", "Our list of phases has no other structure of this formula, so none was compared."], "caution": "Some of these results are doubtful; see the notes after them.", "values": {"formation_energy_eV_per_atom": -1.137, "energy_above_hull_meV_per_atom": 0, "cohesive_energy_eV_per_atom": 4.46, "band_gap_eV": 0.45, "gap_is_direct": false, "least_direct_gap_eV": 1.27, "density_g_per_cm3": 10.7, "volume_Å3_per_atom": 13.0, "magnetic_order": "none", "formation_energy_with_spin_orbit_eV_per_atom": -1.089, "band_gap_with_spin_orbit_eV": 0.44, "least_direct_gap_with_spin_orbit_eV": 1.06, "dimensions_of_bonding": 3, "is_polar": false, "nearest_neighbours_Å": {"Li–O": 1.93, "Pt–O": 2.03, "Bi–O": 2.28}, "neighbours": {"Li": "4 O at 1.93 Å [LiO₄ tetrahedron]", "Bi": "4 O at 2.28 Å [BiO₄, all to one side, with angles of 72 and 112°]", "Pt": "4 O at 2.03 Å [PtO₄ square, angles 82 to 98°]", "O": "1 Li at 1.93 Å, 2 Pt at 2.03 Å and 1 Bi at 2.28 Å"}, "shortest_distances_of_other_pairs_Å": {"Bi–Pt": 3.17, "Li–Pt": 3.27, "Pt–Pt": 3.46, "Li–Bi": 3.46}, "lowest_mixture_of_other_formulas": [{"formula": "LiPt3O4", "space_group": "P-43n", "share_of_atoms": 0.4, "formation_energy_eV_per_atom": -0.932, "structure_is_by_analogy": true}, {"formula": "Bi2O3", "space_group": "P2_1/c", "share_of_atoms": 0.312, "formation_energy_eV_per_atom": -1.284, "structure_is_from": "the Materials Project"}, {"formula": "Li2PtO3", "space_group": "C2", "share_of_atoms": 0.225, "formation_energy_eV_per_atom": -1.495, "structure_is_from": "the Materials Project"}, {"formula": "Pt", "share_of_atoms": 0.062}], "energy_above_that_mixture_meV_per_atom": -27}, "structure": {"origin_choice": 2, "cell": {"a": 6.912, "c": 4.355}, "sites": [["Li", "2a", 0.75, 0.25, 0], ["Bi", "2c", 0.25, 0.25, 0.0351], ["Pt", "4e", 0, 0, 0.5], ["O", "8i", 0.25, 0.523, 0.7407]], "relaxed_in": "r²SCAN", "before_relaxation": {"source": "a calculated one from the Open Quantum Materials Database", "space_group": "P4/nmm", "origin_choice": 2, "cell": {"a": 6.926, "c": 4.338}, "sites": [["Li", "2a", 0.75, 0.25, 0], ["Bi", "2c", 0.25, 0.25, 0.0511], ["Pt", "4e", 0, 0, 0.5], ["O", "8i", 0.25, 0.5237, 0.7447]]}}, "notes_on_the_results": {"notes": ["With a gap as narrow as this crystal's, r²SCAN can put the wrong valley lowest, as it does in Ge.", "Through its 4 O, Li shares corners with 4 Bi and 8 Pt. Through its 4 O, Bi shares edges with 4 Pt, and corners with 4 Li. Through its 4 O, Pt shares edges with 2 Bi, and corners with 4 Li and 4 Pt (Pt–O–Pt 117°).", "The relaxed crystal is itself among the listed phases, one from OQMD.", "No moments survive from a start with parallel spins.", "The band gap is indirect, from Z to A. The least direct gap lies at A.", "In r²SCAN, a gap as narrow as this crystal's is often half the real one, or less."]}, "run_times": {"relaxation_and_ground_state": ["The learned potential PET-MAD, first guess at the structure, which DFT may not use (16 atoms): 12 s on 4 vCPUs (AMD EPYC).", "r²SCAN single point, 3 runs (16 atoms): from 8 s (54 k-points) to 15 s (48 k-points, spin-polarised) on 4 vCPUs (Intel Xeon), summing to 36 s.", "r²SCAN relaxation (16 atoms, 48 k-points, 6 steps): 12 s on 4 vCPUs (Intel Xeon).", "r²SCAN single point with band energies (16 atoms, 175 k-points, bands at 71 k-points): 8 s on 16 vCPUs (Intel Xeon).", "r²SCAN single point with band energies (16 atoms, 175 k-points, bands at 6 k-points): 18 s on 4 vCPUs (Intel Xeon).", "r²SCAN+SOC single point with band energies (16 atoms, 54 k-points, bands at 11 k-points): 6 s on 16 vCPUs (AMD EPYC).", "Together these used 8.9 vCPU-minutes."]}}